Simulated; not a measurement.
{"formula": "K3OBr", "space_group": "P4/mbm", "property": "refractive index and optical absorption", "method": {"name": "r²SCAN+rVV10 by independent particles, moved to HSE06's gap, without excitons, local fields, phonons or spin–orbit coupling", "program": "dft", "known_error": "In our tests on 54 crystals with direct gaps over 1.2 eV, it missed the refractive index measured below the gap by 3% on average, while Abbe numbers were about a quarter too high, and absorption near the edge was often only half the measured."}, "notes": ["The onsets share the error of HSE06's gap. In our tests on 150 semiconductors to which it gave 1 to 4 eV, HSE06 missed the measured gap by 0.3 eV on average, and was up to about 1 eV too narrow in ionic ones.", "The remaining notes are on the crystal's structure and ground state.", "The gap in r²SCAN+rVV10 is typically 20 to 30% too narrow, by our tests."], "values": {"refractive_index_at_long_wavelengths": 1.64, "electronic_permittivity": 2.7, "refractive_index_at_589_nm": 1.72, "refractive_index_at_589_nm_by_polarisation": {"across c": 1.73, "along c": 1.72}, "birefringence_at_long_wavelengths": 0.001, "birefringence_at_589_nm": 0.001, "abbe_number": null, "onset_of_direct_absorption_at_1_per_μm_eV": 2.25, "onset_above_band_gap_eV": 0.03, "onset_of_direct_absorption_at_10_per_μm_eV": 5.32, "direct_absorption_at_589_nm_per_μm": 0, "efficiency_of_an_ideal_solar_cell_0.5_μm_thick_by_direct_absorption_percent": 16.1}, "structure": {"cell": {"a": 7.261, "c": 5.176}, "sites": [["K", "2a", 0, 0, 0], ["K", "4h", 0.2249, 0.7249, 0.5], ["O", "2b", 0, 0, 0.5], ["Br", "2d", 0, 0.5, 0]], "relaxed_in": "r²SCAN+rVV10", "starting_structure": "a calculated one from the Alexandria database"}, "ground_state": {"method": "r²SCAN+rVV10", "program": "dft", "energy_above_hull_meV_per_atom": 3, "magnetic_order": "none"}, "notes_on_the_results": {"notes": ["Every transition is moved up by 0.88 eV, which makes the least direct gap 2.22 eV, as in HSE06. That is also its band gap.", "The transition across r²SCAN+rVV10's least direct gap, at Γ, is weak: its Kane energy 2|p|²/m is 0.75 eV, as a mean over polarisations (0.75 across c and 0.76 along c). That is summed over the 3 transitions within about 0.03 eV of the lowest. No transition at that point up to 3.0 eV higher has a mean Kane energy of 1 eV.", "Up to 9 eV, the mean ε₂, smoothed by 0.1 eV, has a peak of 0.35 at 2.7 eV.", "The mean index rises by 0.0232 from 656 to 486 nm, for an Abbe number of 31.2, which doesn't count, since the crystal absorbs at or near those wavelengths.", "Sunlight (AM1.5G) offers 10.3 mA/cm² above the band gap of 2.22 eV, of which a film 500 nm thick on a mirror, with no reflection at its front, absorbs 9.1. With only the radiative loss of a perfect absorber with that gap, a film's efficiency would be 16.1%."]}, "run_times": {"this_property": ["HSE06 single point with band energies (10 atoms, 54 k-points, bands at 3 k-points): 16 s on 16 vCPUs (Intel Xeon).", "r²SCAN+rVV10 single point with independent-particle optics (10 atoms, 72 k-points, 36-point k-mesh for the optics, 90 bands, k·p interpolation between the k-points): 60 s on 4 vCPUs (Intel Xeon).", "r²SCAN+rVV10 single point with independent-particle optics (10 atoms, 72 k-points, 1 k-point for the optics, 16 empty bands): 14 s on 4 vCPUs (Intel Xeon).", "Together these used 9.2 vCPU-minutes."]}}